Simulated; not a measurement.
{"material": "amorphous Ge₁₉S₅₉Te₂₂", "family": "infrared chalcogenide glasses", "design": {"base": "S", "second": "Ge", "second_percent": 19, "third": "Te", "third_percent": 22, "fourth": null, "fourth_percent": 0}, "nominal_atomic_percent": {"Ge": 19.0, "S": 59.0, "Te": 22.0}, "method": "A learned potential (a NEP) cooled 6 melts of about 100 atoms (starting temperature 1200 K) at 0.7 K/ps, under 0.3 GPa, and another, PET-MAD, annealed them. r²SCAN+rVV10 then relaxed each glass's atoms and volume at 0 K. The melts were cooled under a load, which was chosen to bring six trial glasses near their measured densities. So fast a quench leaves more disorder than a real glass has, and the composition may really crystallise or unmix. VASP then calculated the cells in r²SCAN+rVV10 at one k-point, without spin. A cell counts as relaxed if no force is over 0.15 eV/Å. A learned potential proposes how the ions follow a strain or a field, and directions in which it slides are pinned. That can leave one cell's modulus a fifth too high. The moduli are Voigt's averages, an upper bound. Neighbours are counted within 0.4 Å of the sum of their covalent radii but not across four-membered rings, and their means are over the atoms. The mean bond length averages each kind of bond's median. The formation energy is from the elements' crystals and molecules, whose runs had their own cutoff and k-meshes, with no correction. The electrons' responses are plain r²SCAN's. The spectrum is of independent electrons on a finer mesh, with the empty bands raised by HSE06's shift. Tauc's line is fitted where α is 100,000 to 400,000 per cm. The index is at 1550 nm, from that spectrum alone. The index leaves out the defects' absorption, below the Tauc gap or under 0.25 eV in r²SCAN. A nearly gapless cell's index can be a fifth from the others'.", "check_against_measurements": {"summary": "Against measurements on chalcogenide films and glasses, this method's mean error, and its root-mean-square error in a change, were: density 3% low and 4% (32 cases, and 1 with no value); Young's modulus 14% low and 20% (32 cases); index 7% high and 11% (18 cases); dielectric constant κ 4% high and 24% (8 cases, and 2 with no value); Tauc gap 22% low and 29% (27 cases). Over amorphous materials of all sorts, they were 1% high and 2% for 50 bond lengths, and 1% high and 13% for 53 coordination numbers. Between like materials the Tauc gap did no better than predicting no change. There were too few cases to judge dielectric constant κ. No formation energy or thermal conductivity was compared.", "properties": {"density": {"bar": "met", "least_change_taken_as_resolved": "10%"}, "Young's modulus": {"bar": "missed, with an error in a change of 20%, against a bar of 13% and 44% for predicting no change", "least_change_taken_as_resolved": "22%"}, "refractive index": {"bar": "missed, with an error in a change of 11%, against a bar of 3.5% and 22% for predicting no change", "least_change_taken_as_resolved": "13%"}, "mean bond length": {"bar": "missed, with an error in a change of 2.7% among films, against a bar of 2% and 22% for predicting no change", "least_change_taken_as_resolved": "4%"}, "mean coordination number": {"bar": "missed, with an error in a change of 13% (15% among films), against a bar of 10% and 69% for predicting no change", "least_change_taken_as_resolved": "17%"}}, "failed": {"Tauc gap, between like materials": "an error in a change of 29%, against a bar of 9% and 24% for predicting no change"}}, "remarks": ["Tauc's line is fitted to the cells' mean r²SCAN spectrum of independent electrons, raised by that much, where α is 100,000 to 400,000 cm⁻¹."], "caution": "Some of these results are doubtful; see the notes after them.", "density_g_per_cm3": {"mean": 3.432, "standard_error": 0.025, "cells": 6}, "youngs_modulus_gpa": {"mean": 15.951, "standard_error": 0.913, "cells": 5}, "refractive_index": {"mean": 2.484, "standard_error": 0.014, "cells": 4}, "static_dielectric_constant": {"mean": 10.133, "standard_error": 0.391, "cells": 3}, "tauc_gap_ev": {"mean": 1.432, "standard_error": 0.018, "cells": 4}, "mean_coordination": {"mean": 2.423, "standard_error": 0.006, "cells": 6}, "mean_bond_length_angstrom": {"mean": 2.32, "standard_error": 0.002, "cells": 6}, "formation_energy_ev_per_atom": {"mean": -0.115, "standard_error": 0.003, "cells": 6}, "reuss_lower_bound_on_youngs_modulus_gpa": 14.185, "neighbours": {"Ge": {"S": {"number": 3.947, "median_distance_angstrom": 2.24}, "Te": {"number": 0.053, "median_distance_angstrom": 2.606}}, "S": {"Ge": {"number": 1.271, "median_distance_angstrom": 2.24}, "S": {"number": 0.294, "median_distance_angstrom": 2.051}, "Te": {"number": 0.432, "median_distance_angstrom": 2.432}}, "Te": {"Ge": {"number": 0.045, "median_distance_angstrom": 2.606}, "S": {"number": 1.159, "median_distance_angstrom": 2.432}, "Te": {"number": 1.0, "median_distance_angstrom": 2.799}}}, "spectrum": {"note": "Near and below the gap it includes the defect states that so fast a quench leaves.", "photon_energy_ev": [0.4, 0.9, 1.4, 1.9, 2.4, 2.9, 3.4, 3.9, 4.4], "epsilon_2": [0.0, 0.491, 0.576, 0.946, 2.64, 4.421, 5.15, 5.629, 5.532]}, "notes_on_the_results": {"remarks": ["Cell 4 gave no response to a field. The electrons didn't reach self-consistency.", "Cell 4 gave no elastic constants. They came out unstable, which this method's noise can cause.", "Cell 2's response to a field is kept, but is doubtful. Its gap in r²SCAN is under 0.25 eV on the spectrum's finer mesh, and defect levels often inflate such a cell's ε∞, which here is 7.0.", "Where a cell's gap on that mesh is over 0.25 eV, ε∞ is 6.2, 6.6.", "HSE06's highest filled and lowest empty levels at Γ, which may be a defect's, lie 1.42, 0.53, 1.64, 0.86 eV apart in the cells. It puts the six levels on each side of the gap 0.53 eV further apart, on average, than r²SCAN does.", "The cells' own indices are 2.512, 2.496, 2.447, 2.482, and those cells' mean density is 3.406 g/cm³."]}, "run_times": ["melt and quench on a learned NEP in LAMMPS, and an anneal on PET-MAD-S 1.6, 6 runs (100 atoms): 1,039 to 1,087 s each on 4 vCPUs (AMD EPYC).", "r²SCAN+rVV10 relaxation in VASP, 6 runs (100 atoms): 449 to 2,054 s each on 16 vCPUs (AMD EPYC).", "r²SCAN response to a field in VASP, 3 runs (100 atoms): 2,419 to 14,210 s each on 16 vCPUs (AMD EPYC).", "r²SCAN+rVV10 force constants in VASP, 3 runs (100 atoms): 641 to 813 s each on 16 vCPUs (AMD EPYC, Intel Xeon).", "r²SCAN+rVV10 elastic constants in VASP, 5 runs (100 atoms): 956 to 1,256 s each on 16 vCPUs (AMD EPYC, Intel Xeon).", "HSE06 levels in VASP, 4 runs (100 atoms): 175 to 265 s each on 16 vCPUs (AMD EPYC, Intel Xeon).", "r²SCAN optical spectrum in VASP, 4 runs (100 atoms): 658 to 780 s each on 16 vCPUs (AMD EPYC).", "r²SCAN response to a field in VASP, with no result: 4,013 s on 16 vCPUs (Intel Xeon).", "r²SCAN+rVV10 elastic constants in VASP, with no result: 1,436 s on 16 vCPUs (Intel Xeon)."]}